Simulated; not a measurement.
{"formula": "W2MoTe4Se2", "space_group": "P3m1", "property": "piezoelectric response", "method": {"name": "r²SCAN+rVV10, from the Berry phases and stresses of strained cells, the Born charges and the vibrations at Γ, at 0 K, with the response to a field in r²SCAN", "program": "dft", "known_error": "In our tests of r²SCAN on three crystals like wurtzite, d₃₃ was 2 to 20% from the measured one, and a soft crystal's coefficients, or those whose electrons' and atoms' parts largely cancel, can be much further off."}, "notes": ["The coefficients are the independent ones of one domain, in Voigt's notation, with x along a and y in the plane of a and b. e is for a held strain, and d for a free crystal. Both change sign in the inverted crystal.", "The values leave out spin–orbit coupling.", "The remaining notes are on the crystal's structure and ground state.", "The ground state's two gaps alone don't show whether spin–orbit coupling has inverted the bands.", "With spin–orbit coupling a gap in r²SCAN+rVV10 is usually too narrow, unless the bands are inverted, so it needn't be nearer the real one than the gap without."], "caution": "Some of these results are doubtful; see the notes after them.", "values": {"largest_longitudinal_e_C_per_m2": null, "largest_longitudinal_d_pC_per_N": null, "largest_shear_d_pC_per_N": null, "size_of_hydrostatic_d_pC_per_N": null, "largest_longitudinal_g_mV_m_per_N": null, "largest_thickness_coupling_k2_percent": null, "largest_shear_thickness_coupling_k2_percent": null, "largest_clamped_film_e31f_C_per_m2": null, "largest_harvesting_figure_GPa": null, "e_C_per_m2": null, "d_pC_per_N": null}, "structure": {"cell": {"a": 3.451, "c": 21.481}, "sites": [["W", "1a", 0, 0, 0], ["W", "1b", "1/3", "2/3", 0.3173], ["Mo", "1a", 0, 0, 0.652], ["Te", "1a", 0, 0, 0.2319], ["Te", "1a", 0, 0, 0.4027], ["Te", "1b", "1/3", "2/3", 0.5668], ["Te", "1b", "1/3", "2/3", 0.7371], ["Se", "1b", "1/3", "2/3", 0.0752], ["Se", "1b", "1/3", "2/3", 0.9248]], "relaxed_in": "r²SCAN+rVV10", "starting_structure": "a calculated one from the Alexandria database"}, "ground_state": {"method": "r²SCAN+rVV10", "program": "dft", "energy_above_hull_meV_per_atom": 51, "magnetic_order": "none"}, "notes_on_the_results": {"notes": ["Those differ slightly, which adds to the error of any difference between the runs, and can by itself fail a check.", "No reliable coefficients were found. With the atoms free, the lowest eigenvalue of the elastic constants, which counts a shear's constant twice, is −145.3 GPa, and still −12.4 GPa with the vibrations and strains stiffened by their likely error, so in this method the structure is mechanically unstable. The lowest eigenvalue belongs to the strain ε₄, with x along a and y in the plane of a and b. What the strained cells gave in r²SCAN+rVV10 follows. Those numbers are for a cell that is held in this shape, and don't count as results. Elastic constants, with the atoms free and no field: C₁₁ = 151, C₁₂ = 30.6, C₁₃ = 8.8, C₃₃ = 40.0, C₄₄ = −72.6 and C₁₄ = −0.6 GPa. Piezoelectric stress coefficients, with x along a and y in the plane of a and b: e₁₅ = 0.02, e₂₂ = −0.18, e₃₁ = 0.00 and e₃₃ = 0.01 C/m².", "The lowest vibration at Γ, at 6 cm⁻¹, is too near zero to tell whether the crystal would distort.", "The remaining notes are on the crystal's structure and ground state.", "In r²SCAN+rVV10, a gap as narrow as this crystal's is often half the real one, or less."]}, "run_times": {"this_property": ["r²SCAN+rVV10 finite-difference Γ-point phonons with their ground state (9 atoms, 225 k-points): 3.6 min on 16 vCPUs (Intel Xeon).", "r²SCAN DFPT permittivity and Born charges with their ground state (9 atoms, 225 k-points, further k-points of its own for the field's response): 63 s on 16 vCPUs (AMD EPYC).", "r²SCAN+rVV10 single point with Berry-phase polarisation, 4 runs (9 atoms, 507 k-points): 20 to 44 s each on 16 vCPUs (Intel Xeon), summing to 2.3 min.", "r²SCAN+rVV10 single point with Berry-phase polarisation (9 atoms, 507 k-points): 2.8 min on 16 vCPUs (Intel Xeon).", "Together these used 2.6 vCPU-hours."]}}